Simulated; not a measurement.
{"formula": "LiSi2BO6", "space_group": "P2_1", "property": "orbital make-up of the electronic states", "method": {"name": "r²SCAN, with Löwdin's projections of the states", "program": "our DFT code", "known_error": "In our tests on 61 crystals, our DFT code and VASP agreed within 0.05 eV on a centre and 1 point on a share nine times in ten, but another choice of orbitals often changes a share by 10 to 60% of itself, and typically moves a centre by 0.1 eV, or by 0.3 for an early metal's d and 0.7 for a metal's p."}, "notes": ["Our DFT code projects the states on free atoms' orbitals, made orthogonal by Löwdin's method, and our own script averages over energy, so counts and shares are approximate.", "A shell's centre is the mean energy of the middle 80% of its filled states, over all its element's atoms, and its marks are the means around their 10% and 90% points. Its count includes its share of the bonds, so a formally empty shell has one too.", "What a shell has below the lowest energy that is counted, as in the 2s bands of N, O and F, is left out, so its count can be short.", "Energies are from the valence-band top, and states are counted down to −12 eV. A shell may have gaps between its marks, so its centre is a mean and needn't be a level. Weight in a distant band can pull a mark far out, and the centre too.", "The shares of the highest filled and the lowest empty state are means over any states that are degenerate with them. Those within 0.3 eV can differ, since a flatter band nearby can outweigh that state.", "The remaining notes are on the crystal's structure and ground state.", "The gap in r²SCAN is typically 20 to 30% too narrow, by our tests."], "caution": "Some of these results are doubtful; see the notes after them.", "structure": {"cell": {"a": 5.013, "b": 13.117, "c": 13.343, "beta": 90.03}, "sites": [["Li", "2a", 0.0875, 0, 0.0269], ["Li", "2a", 0.1622, 0.2813, 0.2271], ["Li", "2a", 0.3509, 0.787, 0.2914], ["Li", "2a", 0.3976, 0.5128, 0.4612], ["Si", "2a", 0.0017, 0.0744, 0.7314], ["Si", "2a", 0.065, 0.485, 0.6666], ["Si", "2a", 0.1687, 0.7147, 0.9768], ["Si", "2a", 0.2379, 0.2194, 0.518], ["Si", "2a", 0.2696, 0.8072, 0.5825], ["Si", "2a", 0.3216, 0.3038, 0.9168], ["Si", "2a", 0.4237, 0.0725, 0.228], ["Si", "2a", 0.4926, 0.4846, 0.1675], ["B", "2a", 0.1017, 0.01, 0.5376], ["B", "2a", 0.1491, 0.2822, 0.7132], ["B", "2a", 0.3362, 0.779, 0.7885], ["B", "2a", 0.4138, 0.5097, 0.9617], ["O", "2a", 0.0255, 0.8722, 0.2967], ["O", "2a", 0.0381, 0.6968, 0.2755], ["O", "2a", 0.0693, 0.7455, 0.509], ["O", "2a", 0.0823, 0.495, 0.5461], ["O", "2a", 0.077, 0.5223, 0.3752], ["O", "2a", 0.1139, 0.224, 0.9658], ["O", "2a", 0.1399, 0.0667, 0.2856], ["O", "2a", 0.1376, 0.7695, 0.8682], ["O", "2a", 0.1739, 0.7911, 0.697], ["O", "2a", 0.194, 0.5292, 0.1833], ["O", "2a", 0.2228, 0.5943, 0.9644], ["O", "2a", 0.2405, 0.4186, 0.9505], ["O", "2a", 0.2805, 0.0976, 0.5238], ["O", "2a", 0.2886, 0.9253, 0.5499], ["O", "2a", 0.3064, 0.0471, 0.76], ["O", "2a", 0.323, 0.2711, 0.624], ["O", "2a", 0.3365, 0.2911, 0.7964], ["O", "2a", 0.3616, 0.5112, 0.7055], ["O", "2a", 0.3903, 0.0185, 0.1194], ["O", "2a", 0.3846, 0.7753, 0.0432], ["O", "2a", 0.4201, 0.0025, 0.9477], ["O", "2a", 0.4304, 0.2629, 0.4306], ["O", "2a", 0.48, 0.3657, 0.1983], ["O", "2a", 0.4816, 0.1921, 0.2162]], "relaxed_in": "r²SCAN", "starting_structure": "a measured one from the Crystallography Open Database"}, "values": {"filled_shells": {"Si 3p": {"electrons_per_atom": 0.9, "centre_eV": -4.81, "lower_mark_eV": -7.2, "upper_mark_eV": -2.0}, "B 2p": {"electrons_per_atom": 1.0, "centre_eV": -5.45, "lower_mark_eV": -7.5, "upper_mark_eV": -3.5}, "O 2p": {"electrons_per_atom": 5.1, "centre_eV": -2.9, "lower_mark_eV": -7.1, "upper_mark_eV": -0.6}}, "shares_within_0.3_eV_of_the_valence_band_top_percent": {"O 2p": 98, "Si 3p": 1, "the rest": 1}, "shares_within_0.3_eV_of_the_conduction_band_bottom_percent": {"O 2p": 2, "Si 3p": 2, "B 2p": 1, "the rest": 95}, "shares_of_the_highest_filled_state_percent": {"O 2p": 98, "Si 3p": 1, "the rest": 1}, "shares_of_the_lowest_empty_state_percent": {"O 2p": 1, "Si 3p": 1, "the rest": 99}}, "ground_state": {"method": "r²SCAN", "program": "our DFT code", "energy_above_hull_meV_per_atom": 1, "magnetic_order": "none"}, "notes_on_the_results": {"notes": ["The rest of the states lies in shells that aren't named, such as most elements' outer s, or in no orbital, as between the atoms. At the conduction-band bottom it is so large that the named shells are a poor description. Most metals' empty p shells aren't projected on, so their neighbours' counts and shares take in part of that weight."]}, "run_times": {"this_property": ["Our DFT code, r²SCAN single point with density of states (80 atoms, 45 k-points, 275-point k-mesh for the density of states): 12 min on 16 vCPUs (AMD EPYC)."]}}